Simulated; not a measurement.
{"film": "amorphous In–Ti oxide (In:Ti = 5:1)", "defect": "one added H", "series": "Added H atoms in amorphous In–Ti oxide (In:Ti = 5:1), from site to site", "method": "Plane-wave PAW DFT in our DFT code, at the one k-point (¼, ¼, ¼) and at the film's own fixed lattice. r²SCAN found the structures, with the middle of a smooth cutoff at 330 eV in the searches and then at 540 eV. HSE06, DD-PBE0 and HISS are single points at those structures, at 510 eV. DD-PBE0 has 1/ε∞ = 0.24 of exact exchange, by the film's calculated ε∞, and HISS is a double range-separated hybrid. An even number of electrons was relaxed without spin, and then tested for a lower magnetic state in r²SCAN, but in the hybrids' single points only at saddles with a narrow gap, and where Ti has about a fifth or more of r²SCAN's highest filled level. \"HSE06, relaxed\" is no single point, but has each structure converged again in HSE06. At each charge DFT relaxed starting structures about the site, and for a full shell that stayed there a learned potential proposed more. The lowest form at the site was taken, which needn't be the lowest in the cell. Where hops were searched, it then settled, step by step, into any lower minimum that it reaches with its electrons kept, either over less than 0.2 eV or, if that minimum is no hop away, by a way no higher than its lowest hop. Values are for the settled form unless they say otherwise. No search was made for single electrons on one or two Ti ions, which r²SCAN may not hold. H was searched throughout one sphere, of radius 3.5 Å about an O, so its forms lie at different places. At +1 it's a hydroxyl. At −1 it was searched as H⁻ on metal, and separately as a hydroxyl beside two electrons that metals trap within 4.2 Å of the H, and a level takes the lower of those in each method unless it says otherwise. That second search mostly began by drawing two metals together as the O between them made way, or by making room for a lone pair on any Sn, Sb or Ge. It had no learned potential, hops or settling, so how fast its form arises is unknown, and charge 0 wasn't started from it. A formation energy has the Fermi level at the conduction edge, counts O from ½O₂ and H from ½H₂ at rest, and has Kumagai and Oba's correction for a charge's images. A level (q/q′) is the Fermi level at which those charges tie. Levels are counted from the same method's conduction edge in the perfect cell, with its atoms at rest, so a negative one is in the gap and a positive one in the band. That edge is at Γ, from a 2×2×2 mesh. Electrons that spread over more than a quarter of the atoms are the band's, and give no value. Atoms' shares and charges, lengths and harmonic wavenumbers are r²SCAN's. A free energy adds the ideal gas and three modes for each atom that comes or goes, and no other change in the film's vibrations or edges. To see whether the glass itself had relaxed, each full shell's form was undone, with any missing O put back in the best of up to 25 holes. A form one hop away wasn't, and may include such a gain. It's the end of one of the lowest few hops, and others may end lower. A metal counts as bonded to O and to H within 2.65 and 2.45 Å for In and 2.55 and 2.3 Å for Ti. A bond to O is broken or made if it passes that by 0.15 Å on both sides. Coordinates are in Å from the O, the vacant site, the H or the middle of two H.", "film's_making": "The film is modelled by 6 cubic and periodic cells of 155 atoms, with no surface and no hydrogen of their own. They're fully oxidised (In at +3, Ti at +4), so no cation dopes them, and they have no carriers. A learned potential cooled each from a melt, at 30 K/ps from 1,900 to 700 K, at no pressure. Its cations began mixed at random, and cells so small can't show whether they would separate. 1 more of this film's cells was dropped for beginning to crystallise. r²SCAN relaxed the cells to zero pressure, though a cube keeps a shear stress, mostly of 1 to 2 GPa, and aged them: it put a vacancy (neutral, and +2) or a proton at each O, or a hydride beside each metal atom, relaxed, undid that and relaxed again, and kept forms that were over 0.04 eV lower with no O–O or metal–metal bond. A wider search can still find lower ones. A sputtered or ALD film isn't made so, and its structure may differ.", "known_errors": "A random sample of defects was repeated, across some tens of amorphous oxides of In or Sn with various other cations. At the same structures, 34 r²SCAN levels differed in VASP by 0.03 eV, and 70 formation energies by 0.05 (root mean squares; 2 and 4% of the gap). From each method's conduction edge, 136 levels lay on average 0.53 eV higher in r²SCAN than in the RPA with G₀W₀'s edge, and 0.38 higher in HSE06 (20 and 14% of G₀W₀'s gap). DD-PBE0's and HISS's differed from the RPA's by 2 and 4% of it (root mean squares), though their gaps are 19 and 23% wider. None of those was a one-electron level, or that of a hydroxyl's own search. At 16 sites in ten oxides with other cations than In, Ga and Zn, about 50% more starts were added to r²SCAN's search for a hydroxyl at −1. Fourteen kept their energy within 0.05 eV. One came out 0.09 eV higher, and one 0.74 lower, which lowers its level by about a third of r²SCAN's gap. The following tests are of the same methods in amorphous In–Ga–Zn oxides. At 34 sites r²SCAN's search was repeated with twice the effort and another seed. Of their 60 forms, 49 kept their energy within 0.05 eV. Seven came out lower, by up to 0.4 eV (about 30% of r²SCAN's gap), and four higher, by up to 0.75. Forms in five compositions were relaxed again in cells eight times as large, in r²SCAN at the lower cutoff and with no new search. Some bare vacancies then gave their electrons to the band, and fell by 0.4 to 1.5 eV (30% of r²SCAN's gap or more), so the small cell can hold forms that a film wouldn't. They were all three neutral ones whose filled level lay within 0.3 eV of the conduction edge, three of 13 from there to 0.7, and seven of nine at +1 within 0.6, but none of 13 deeper forms. With electrons kept at the defect, 39 levels moved by 0.05 eV (root mean square; 4% of that gap), and 81 formation energies by 0.06, but 20 others, in which more than five atoms move over 0.5 Å, by 0.18 (15%). Those tests were made before the hydroxyl was searched at −1. With about twice the starts its energy stayed within 0.05 eV at 17 of 24 sites, fell at six, by up to 0.3 eV (about 25% of r²SCAN's gap), and rose at one, by 0.4. A site then also starts from the whole cell's other minima, which lowered about one in eight, by a median of 0.3 eV and up to 1.2. Others may be missed by as much. In cells eight times as large, 20 forms with two electrons trapped beside one H were relaxed again too. Five of the nine whose filled level lay over r²SCAN's conduction edge or within 0.3 eV of it gave them to the band, but none of 11 deeper ones. With their electrons kept, their levels moved by 0.05 eV (root mean square; 3% of r²SCAN's gap). With the hydroxyl, 13 r²SCAN levels differed in VASP by 0.02 eV (2% of the gap), and 11 lay on average 0.57 eV over the RPA's, HSE06's 0.36 over, DD-PBE0's 0.04 under and HISS's 0.06 over (19, 12, 1 and 2% of G₀W₀'s gap). The correction for images puts its whole charge at the H, which by a model of two point charges lowers its level by about 0.02 eV.", "lab_check": "Nothing that this method gives for defects in this film has been checked against measurements. Against six measured amorphous oxides with Sn or Mg, HSE06's gaps were on average 31% too narrow, and HISS's and DD-PBE0's 12 and 15% off (root mean squares). What follows is of the same method in oxides of In, Ga and Zn alone. We found no measured thermodynamic level or formation energy of this defect in an amorphous film, so those and their trends with composition are unchecked. r²SCAN and HSE06 make H a shallow donor in crystalline ZnO, In₂O₃ and β-Ga₂O₃, as H or muonium is observed to be, while DD-PBE0 and HISS put its (+1/−1) level 0.3 eV under β-Ga₂O₃'s conduction edge. In dense amorphous InGaZnO₄ each method makes the lowest H⁺ stabler than the lowest H⁻ up to the conduction edge, in all eight cells, and in HSE06 no neutral atom was stable at any of 58 sites, as measured carriers and muons imply. A hydroxyl beside two trapped electrons, which was searched after that check, is stabler than the cell's lowest H⁺ at the edge in one of them in DD-PBE0 and HISS, and in none in r²SCAN or HSE06. With no bar set, H⁻'s filled level there (at the 50 or so sites where it stood out from the valence band) was on average 27% shallower in HSE06 than a measured state that grows with H but may be OH's, and 3 to 6% deeper in HISS and DD-PBE0. Five of hydrogen's harmonic wavenumbers in crystalline ZnO and In₂O₃ were 5.3% from measured ones in r²SCAN (root mean square, with the stretches' anharmonicity taken out), which just misses our bar of 5%. HSE06's gap of amorphous InGaZnO₄ is 21% under measured ones, and DD-PBE0's and HISS's are 8 to 9% over.", "cell": {"atoms": "In50 Ti10 O95", "side_Å": 12.73, "film's_density_g/cm³": 6.37}, "site": "cell 2, site 64, an O that was chosen at random, apart from its cell's others", "cell's_gap_eV": {"r²SCAN": 1.69, "HSE06": 2.64, "DD-PBE0": 3.26, "HISS": 3.56, "HSE06, relaxed": 2.69}, "calculated_static_permittivity_in_the_correction": 18.1, "charges": [{"charge": "+1", "starting_structures": "61, of which 12 went to another place or bonding", "hydrogen_is": "a hydroxyl", "hydrogen": [{"nearest_O_Å": 0.995, "next_O_Å": 1.62, "between_those_O_Å": 2.58, "nearest_O's_metals": "Ti at 1.99 Å (6 O), In at 2.18 Å (5 O), In at 2.31 Å (6 O)", "Bader_charge_e": 0.63}], "from_the_chosen_site_Å": 3.48, "film's_change": {"furthest_move": "O by 0.15 Å"}, "atoms_within_3.5_Å_xyz": "H 0.00 0.00 0.00; O -0.77 0.63 0.01; O 1.53 -0.53 -0.03; O -0.22 -0.19 2.53; Ti -1.33 1.36 1.78; In 1.07 -1.08 -2.20; Ti 1.42 -1.06 2.04; In 2.20 1.55 0.34; In -0.70 2.15 -1.54; O -0.24 0.45 -2.71; O -1.95 -1.93 0.33; In -2.80 -0.23 -0.68; O 0.92 2.42 1.77; O 1.37 2.65 -1.23; O 0.35 -2.72 1.88; O 0.25 -3.09 -1.27; O 2.59 0.38 2.20; O -2.95 0.54 1.67", "H's_wavenumbers_cm⁻¹": [3061, 1093, 918], "formation_energy_eV": {"r²SCAN": -0.67, "HSE06": -0.55, "DD-PBE0": -0.26, "HISS": -0.27, "HSE06, relaxed": -0.53}, "of_which_the_images'_correction_in_r²SCAN_eV": 0.08}, {"charge": "0", "searched_without": "any start from the hydroxyl beside trapped electrons, which with one electron may be a form too, and the lowest", "starting_structures": "2, of which 1 trapped their charge elsewhere in the film and 1 gave electrons to the conduction band", "no_form": "r²SCAN found none here, and the hybrids weren't tried."}, {"charge": "−1", "searched_as": "H⁻ on metal", "starting_structures": "45, of which 9 went to another place or bonding and 16 gave electrons to the conduction band", "hydrogen_is": "H on metal", "hydrogen": [{"nearest_O_Å": 2.4, "its_metals": "In at 1.83 Å (5 O), In at 2.06 Å (5 O)", "Bader_charge_e": -0.43}], "from_the_chosen_site_Å": 3.88, "film's_change": {"furthest_move": "In by 1.17 Å", "move_over_0.5_Å": "2 In and 4 O", "bonds_broken": "5 In–O and 1 Ti–O", "bonds_made": "3 In–O"}, "atoms_within_3.5_Å_xyz": "H 0.00 0.00 0.00; In 0.78 0.81 1.44; In -1.54 1.22 -0.62; O -2.30 -0.67 0.10; O 1.09 -1.91 -1.18; O 1.06 2.33 -0.47; O -0.99 2.03 1.36; O -0.72 0.90 -2.51; In -0.22 -1.10 -2.56; O 2.39 -0.50 1.45; Ti -2.05 -0.62 1.95; O -0.43 -0.43 2.83", "H's_wavenumbers_cm⁻¹": [1483, 967, 718], "highest_filled_Kohn–Sham_level_with_over_8%_on_H,_where_near_or_over_the_valence_edge_eV": {"r²SCAN": -1.21, "HSE06": -1.98, "DD-PBE0": -2.59, "HISS": -2.72, "HSE06, relaxed": -2.05}, "formation_energy_eV": {"r²SCAN": 1.56, "HSE06": 1.38, "DD-PBE0": 1.1, "HISS": 1.04, "HSE06, relaxed": 1.32}, "of_which_the_images'_correction_in_r²SCAN_eV": 0.1}, {"charge": "−1", "searched_as": "a hydroxyl beside two trapped electrons", "starting_structures": "78, of which 31 gave electrons to the conduction band, 12 went to another place or bonding and 4 trapped their charge elsewhere in the film", "hydrogen_is": "a hydroxyl", "hydrogen": [{"nearest_O_Å": 0.993, "next_O_Å": 1.57, "between_those_O_Å": 2.56, "nearest_O's_metals": "In at 2.13 Å (4 O), In at 2.18 Å (6 O)", "Bader_charge_e": 0.62}], "trapped_electrons": {"of_the_highest_filled_level": "In with 4 O has 20% (and gains 0.65 e), In with 4 O has 18% (and gains 0.51 e)", "closest_of_those_metals": "In–In at 2.81 Å, against 3.91 in the perfect film"}, "from_the_chosen_site_Å": 2.99, "film's_change": {"furthest_move": "O by 1.94 Å", "move_over_0.5_Å": "3 O, 1 In and 1 Ti", "bonds_broken": "5 In–O", "bonds_made": "2 In–O"}, "atoms_within_3.5_Å_xyz": "H 0.00 0.00 0.00; O -0.68 0.31 -0.65; O 1.14 -0.21 1.07; In 0.19 2.19 -1.17; In -0.69 -0.68 -2.59; In 0.91 -2.26 1.33; Ti 1.25 1.14 2.37; O -1.23 -1.94 1.84; O 0.28 -2.43 -1.63; O 0.68 2.78 0.89; O 2.55 1.57 -0.92; O 1.29 0.23 -2.89; In -2.37 -2.17 0.00; In 3.32 -0.11 0.30; O -0.56 1.57 2.92", "H's_wavenumbers_cm⁻¹": [3119, 1158, 917], "trapped_electrons'_Kohn–Sham_level_eV": {"r²SCAN": -0.69, "HSE06": -1.24, "DD-PBE0": -1.84, "HISS": -1.75, "HSE06, relaxed": -1.33}, "formation_energy_eV": {"r²SCAN": 0.59, "HSE06": 0.44, "DD-PBE0": 0.15, "HISS": 0.32, "HSE06, relaxed": 0.43}, "of_which_the_images'_correction_in_r²SCAN_eV": 0.04, "to_add_for_a_free_energy_eV": {"for its H, against 0.05 bar of H₂": {"100 °C": 0.44}}, "relaxed_at_+1,_in_r²SCAN_at_the_lower_cutoff": {"over_the_form_given_at_+1_eV": 0.14, "film's_furthest_atom_from_its_first_place_Å": 0.65}}], "level_(+1/−1)_from_the_conduction_edge_eV": {"r²SCAN": 0.63, "HSE06": 0.5, "DD-PBE0": 0.21, "HISS": 0.29, "HSE06, relaxed": 0.48}, "that_level_with_each_form_at_−1_eV": {"searched as H⁻ on metal": {"r²SCAN": 1.11, "HSE06": 0.97, "DD-PBE0": 0.68, "HISS": 0.65, "HSE06, relaxed": 0.92}, "searched as a hydroxyl beside two trapped electrons": {"r²SCAN": 0.63, "HSE06": 0.5, "DD-PBE0": 0.21, "HISS": 0.29, "HSE06, relaxed": 0.48}}, "stable_charge_at_the_conduction_edge,_before_any_hop": {"r²SCAN": "+1", "HSE06": "+1", "DD-PBE0": "+1", "HISS": "+1", "HSE06, relaxed": "+1"}, "those_methods_agree_on_it": true, "notes": ["In the first form at −1, it settled outside the places or the bonding that were searched, and the values are for where it went.", "In the first form at −1, the film doesn't go back once the defect is undone, but in r²SCAN stays 0.40 eV over where it began."], "note_on_the_runs": "A run of rough relaxations has up to four, with the time of all and the steps of the longest.", "run_times": ["rough r²SCAN relaxations of a search, in our DFT code, 57 runs (155 to 156 atoms): 60 to 3,273 s each on 4 vCPUs (AMD EPYC, Intel Xeon).", "relaxations with a learned potential, and not DFT, 2 runs (156 atoms): 6 to 7 s each on one shared H100.", "r²SCAN relaxation and single point, in our DFT code, 5 runs (155 to 156 atoms): 213 to 676 s each on 8 vCPUs (AMD EPYC, Intel Xeon).", "single points in HSE06, DD-PBE0, HISS, with the search for lower states, in our DFT code, 4 runs (155 to 156 atoms): 41 to 51 s each on one H100.", "HSE06 relaxation and single point, in our DFT code, 4 runs (155 to 156 atoms): 22 to 27 s each on one H100.", "r²SCAN force constants by finite differences, in our DFT code, 3 runs (156 atoms): 226 to 378 s each on 8 vCPUs (AMD EPYC).", "the molecule H₂ in each method, in our DFT code (2 atoms): 312 s on 8 vCPUs (Intel Xeon).", "single points in r²SCAN, HSE06, DD-PBE0, HISS, with the search for lower states, in our DFT code (155 atoms): 115 s on one H100.", "single points in HSE06, with the search for lower states, in our DFT code (155 atoms): 35 s on one H100."]}